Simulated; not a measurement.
{"formula": "BaCa2As2", "space_group": "P-3m1", "property": "Seebeck coefficient against doping and temperature", "of": {"carriers": "holes"}, "method": {"name": "Boltzmann equation at a constant relaxation time, on HSE06's bands with spin–orbit coupling, as our own script fitted them to its levels and r²SCAN's", "program": "The DFT code and BoltzTraP2 26.3.1", "known_error": "In our only tests with gaps over 1 eV in r²SCAN, on three oxides and TiCoSb, whose gaps reach 2.2 eV, it fell short of all 14 measured coefficients, typically by a third."}, "notes": ["BoltzTraP2 interpolated the bands from 154 k-points that symmetry leaves distinct, and misses further points near the edges by about 5 meV.", "Each mass is that of one parabolic band with as many holes and the same conductivity or Seebeck coefficient.", "The values without an axis are for grains of all orientations side by side.", "While one sign of carrier conducts, the coefficient depends on how the relaxation time changes with energy, and not on its length. The second set of values has scattering in proportion to the density of states, which in doped crystals missed measurements by more, nearly always falling short, and sometimes had the wrong sign.", "Doping only moves the Fermi level in the static crystal's bands, which is crude at 10²¹ per cm³. Phonon drag and polarons are left out, and whether the crystal can be so doped or so heated isn't calculated.", "The remaining notes are on the crystal's structure and ground state.", "The gap in r²SCAN+rVV10 is typically 20 to 30% too narrow, by our tests."], "caution": "Some of these results are doubtful; see the notes after them.", "values": {"net_doping_per_cm3": [1e+18, 1e+19, 1e+20, 1e+21], "seebeck_coefficient_microvolt_per_K": {"300 K": [555, 361, 195, 112], "600 K": [732, 535, 343, 179], "900 K": [804, 606, 409, 222]}, "seebeck_coefficient_with_scattering_by_density_of_states_microvolt_per_K": {"300 K": [453, 258, 84, -22], "600 K": [600, 402, 209, 50], "900 K": [685, 487, 290, 112]}, "seebeck_coefficient_by_axis_microvolt_per_K": {"a": {"300 K": [633, 438, 268, 149], "600 K": [786, 588, 393, 208], "900 K": [830, 632, 434, 239]}, "c": {"300 K": [518, 323, 146, 34], "600 K": [657, 459, 266, 102], "900 K": [740, 542, 346, 167]}}, "conductivity_over_relaxation_time_1e18_per_ohm_m_s": {"300 K": [0.021, 0.21, 1.7, 9.6], "600 K": [0.0099, 0.099, 0.95, 7.4], "900 K": [0.0066, 0.066, 0.65, 5.8]}, "conductivity_over_relaxation_time_by_axis_1e18_per_ohm_m_s": {"a": {"300 K": [0.01, 0.1, 1.0, 9.8], "600 K": [0.0086, 0.086, 0.86, 8.0], "900 K": [0.007, 0.07, 0.69, 6.6]}, "c": {"300 K": [0.043, 0.42, 3.1, 9.3], "600 K": [0.012, 0.12, 1.1, 6.1], "900 K": [0.0059, 0.059, 0.57, 4.2]}}, "fermi_level_below_the_valence_band_top_eV": {"300 K": [-0.1, -0.04, 0.03, 0.12], "600 K": [-0.3, -0.18, -0.06, 0.07], "900 K": [-0.53, -0.35, -0.17, 0.01]}, "conductivity_mass_in_electron_masses": {"300 K": [1.3, 1.3, 1.6, 2.9], "600 K": [2.8, 2.9, 3.0, 3.8], "900 K": [4.3, 4.3, 4.3, 4.9]}, "seebeck_mass_in_electron_masses": {"300 K": [1.6, 1.7, 2.0, 4.1], "600 K": [3.2, 3.2, 3.3, 4.0], "900 K": [3.7, 3.7, 3.7, 3.8]}, "highest_power_factor_over_relaxation_time_1e10_W_per_m_K2_s": {"300 K": 12, "600 K": 24, "900 K": 28}, "doping_at_that_power_factor_per_cm3": {"300 K": 1e+21, "600 K": 1e+21, "900 K": 1e+21}, "seebeck_coefficient_at_that_power_factor_microvolt_per_K": {"300 K": 112, "600 K": 179, "900 K": 222}, "gap_of_these_bands_eV": 2.01}, "structure": {"cell": {"a": 4.859, "c": 7.948}, "sites": [["Ba", "1a", 0, 0, 0], ["Ca", "2d", "1/3", "2/3", 0.3622], ["As", "2d", "1/3", "2/3", 0.7442]], "relaxed_in": "r²SCAN+rVV10", "starting_structure": "a calculated one, made by putting other elements into a structure from the Materials Project or the Crystallography Open Database and relaxing it with the learned potential PET-OMat"}, "ground_state": {"method": "r²SCAN+rVV10", "program": "dft", "energy_above_hull_meV_per_atom": 0, "magnetic_order": "none"}, "notes_on_the_results": {"notes": ["The bands are r²SCAN's, corrected by a fit to HSE06's own levels at 55 k-points. Near the edges the fit misses a point that is left out of it by about 5 meV, on average.", "The bands have a gap of 2.01 eV, against a gap of 1.72 eV in r²SCAN with spin–orbit coupling.", "Within 0.3 eV of their top, the valence bands have maxima at Γ (one valley), at A (one valley, 0.08 eV lower), at L (3 valleys, 0.13 eV lower) and at Γ (one valley, 0.21 eV lower). Valleys with a barrier of under 15 meV between them count as one.", "The highest power factor is sought among the dopings of 10¹⁷ to 10²¹ per cm³ that give the coefficient the carriers' own sign, and leave the Fermi level within 0.5 eV of the gap. At 300, 600 and 900 K it is still rising at one of those limits."]}, "run_times": {"this_property": ["r²SCAN single point, 2 runs (5 atoms): 4 s (75 k-points) and 12 s (288 k-points) on 4 vCPUs.", "r²SCAN single point with band energies, 2 runs (5 atoms, 75 k-points): 7 s (bands at 40 k-points) and 9 s (bands at 68 k-points) on 4 vCPUs (AMD EPYC).", "r²SCAN+SOC single point with band energies, 3 runs (5 atoms, 75 k-points): from 7 s (bands at 39 k-points) to 15 s (bands at 113 k-points) on 16 vCPUs (AMD EPYC), summing to 30 s.", "r²SCAN+SOC single point with band energies, 3 runs (5 atoms, 75 k-points): from 7 s (bands at 7 k-points) to 10 s (bands at 12 k-points) on 4 vCPUs (AMD EPYC), summing to 25 s.", "Gaussian-process model of a hybrid's correction to the bands, 3 runs: 1 s each on 4 vCPUs (AMD EPYC), summing to 3 s.", "HSE06+SOC single point with band energies, 2 runs (5 atoms, 36 k-points, light settings): 57 s (bands at 20 k-points) and 63 s (bands at 28 k-points) on 16 vCPUs (AMD EPYC).", "BoltzTraP2, band interpolation and Boltzmann transport (5 atoms, 7 bands, 154 irreducible k-points): 6 s on 4 vCPUs (AMD EPYC).", "BoltzTraP2, band interpolation and search for valleys (5 atoms, 7 bands, 154 irreducible k-points): 3 s on 4 vCPUs (AMD EPYC).", "Together these used 45 vCPU-minutes."]}}